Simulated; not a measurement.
{"formula": "W3Fe3N", "space_group": "Fd-3m", "property": "plasma frequency and Fermi velocity", "method": {"name": "r²SCAN", "program": "The DFT code and BoltzTraP2 26.3.1", "known_error": "In our tests on 28 metals, its plasma frequencies missed the measured ones by 13% in the median and were mostly too high, most of all in the magnets Fe and FeSn, at 1.7 and 2.6 times the measured."}, "notes": ["BoltzTraP2 interpolated the bands from 165 irreducible k-points. The sums over the Fermi surface are at 300 K, without spin–orbit coupling. The plasma frequency is Drude's, unscreened. All electrons are taken to have one mean free path λ, which isn't calculated. Correlations that make electrons heavier are left out.", "These are the figures of the magnetic order that is given, and can change much with that order.", "The remaining notes are on the crystal's structure and ground state.", "r²SCAN can give a metal moments that are too large, or that the real one lacks, and can choose the wrong order.", "r²SCAN puts the magnetic metals Cr, Fe and Co too low in energy beside many of their compounds, so this crystal's energy above the hull may be too high."], "structure": {"origin_choice": 2, "cell": {"a": 11.128}, "sites": [["W", "48f", 0.4282, 0.125, 0.125], ["Fe", "16c", 0, 0, 0], ["Fe", "32e", 0.2069, 0.2069, 0.2069], ["N", "16d", 0.5, 0.5, 0.5]], "relaxed_in": "r²SCAN", "starting_structure": "a calculated one from the Materials Project"}, "values": {"plasma_frequency_eV": 1.98, "rms_fermi_velocity_1e5_m_per_s": 1.52, "resistivity_times_mean_free_path_1e-16_ohm_m2": 21.5, "spin_polarisation_of_current_percent": 6}, "ground_state": {"method": "r²SCAN", "program": "dft", "energy_above_hull_meV_per_atom": 92, "magnetic_order": "ferromagnetic"}, "notes_on_the_results": {"notes": ["The mean plasma frequency is 1.44 eV for the majority spin and 1.36 eV for the minority spin, which add in squares. In these sums the two spins have 0.43 and 0.37 states per eV and atom, with root-mean-square velocities of 1.50 and 1.53 × 10⁵ m/s. With one relaxation time, the current's spin polarisation is 6%, in favour of the majority spin."]}, "run_times": {"this_property": ["r²SCAN single point with band energies, 10 runs (28 atoms, 7×7×7 k-mesh, spin-polarised): from 26 s (bands at 16 k-points) to 95 s (bands at 160 k-points) on 16 vCPUs (AMD EPYC), summing to 11 min.", "BoltzTraP2, band interpolation and Boltzmann transport, 4 runs (28 atoms): from 6 s (24 bands, 35 irreducible k-points) to 10 s (24 bands, 165 irreducible k-points) on 4 vCPUs (AMD EPYC), summing to 32 s.", "Together these used 2.9 vCPU-hours."]}}